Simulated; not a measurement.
{"formula": "InGaP2", "space_group": "P-4m2", "property": "point defect", "of": {"defect": "In on Ga's site"}, "method": {"name": "HSE06 supercell at one k-point, with the atoms relaxed from where r²SCAN left them after a search in PBEsol, and corrected for its size, with r²SCAN's changes of energy in a larger supercell of 96 atoms", "program": "VASP 6.6.1, with our DFT code for the band gap and the permittivities, and pydefect 0.10.1 for the correction", "known_error": "This sort of defect wasn't checked systematically, but donors' levels deeper than 0.1 eV were 0.3 eV from measured ones on average, and anion vacancies' 0.5 eV; those tests had no larger supercell and no relaxation in the hybrid."}, "notes": ["Charges from +2 to −2 were calculated, in a supercell of 48 atoms whose images lie 10.6 Å apart. There, at one mean-value k-point, away from Γ, VASP relaxed 16 defect structures with PBEsol, and then, with r²SCAN, the best at each charge that the defect held. A relaxation stops, often at its first step in the second functional, once it is predicted to gain under 4 meV more in the first or 8 meV in the second, and that gain is counted. One that runs out of steps may have up to 50 meV left. The size correction (after Kumagai and Oba) uses a static permittivity of 12.2 to 12.3 by axis.", "An electron that might trap itself beside it wasn't sought. Only the nearest neighbours are listed, so longer bonds may be left out.", "The remaining notes are on the crystal's structure and ground state.", "The gap in r²SCAN is typically 20 to 30% too narrow, by our tests."], "caution": "The crystal's structure or ground state is in some doubt; see the notes after the results.", "values": {"host_band_gap_eV": 1.76, "stable_charges": [0], "transition_levels": []}, "structure": {"cell": {"a": 4.002, "c": 5.718}, "sites": [["In", "1a", 0, 0, 0], ["Ga", "1c", 0.5, 0.5, 0.5], ["P", "2g", 0, 0.5, 0.2714]], "relaxed_in": "r²SCAN", "starting_structure": "an ordered model of a disordered alloy, made by putting other elements into a structure from the Materials Project or the Crystallography Open Database and relaxing it with the learned potential PET-OMat"}, "ground_state": {"method": "r²SCAN", "program": "our DFT code", "energy_above_hull_meV_per_atom": 29, "magnetic_order": "none"}, "notes_on_the_results": {"notes": ["VASP then relaxed the perfect cell and two of the defect's structures in HSE06, on the same lattice. The perfect cell's atoms moved by up to 0.01 Å, which gained 0.00 eV, and the defect's structures were given the same moves beforehand. The valence-band top is the perfect cell's highest level, moved by r²SCAN's step from its k-point to the true top. The gap of 1.76 eV is HSE06's by our DFT code on r²SCAN's structure, plus the 0.01 eV by which relaxing widened it at the cell's k-point.", "With r²SCAN, VASP also relaxed the states that are stable or nearly so in a larger supercell, of 96 atoms whose images lie 14.0 Å apart, and corrected them likewise. That changed their energies by −0.01 eV at 0. HSE06 wasn't run in that cell, and its energies at those charges are given the same changes.", "The defect is neutral at every Fermi level, with no level found in the gap. No positive state was found to be stable in the gap. No negative state was found to be stable in the gap.", "Counting from the valence-band top, the study from r²SCAN's energies, in HSE06's gap of 1.75 eV on r²SCAN's structure, has no level in the gap.", "At a charge of 0, it has 4 P at 2.53 Å, where Ga had 4 P at 2.39 Å.", "The defect's own relaxation in HSE06 gained 0.01 eV at +2 and 0.01 eV at 0.", "The remaining notes are on the crystal's structure and ground state.", "Another structure of this formula, one from Alexandria in space group I-42d, lies 17 meV per atom below the crystal."]}, "run_times": {"this_property": ["Our DFT code, r²SCAN single point (4 atoms, 96 k-points): 8 s on 4 vCPUs (Intel Xeon Platinum 8488C).", "Our DFT code, HSE06 single point with band energies (4 atoms, 245 k-points, bands at 1 k-point): 27 s on 16 vCPUs (AMD EPYC).", "Our DFT code, r²SCAN single point with band energies (4 atoms, 245 k-points, bands at 4 k-points): 6 s on 4 vCPUs (AMD EPYC).", "Our DFT code, r²SCAN DFPT Γ-point phonons, permittivity and Born charges with their ground state (4 atoms, 256 k-points, 864-point k-mesh for the density and further k-points of its own for the field's response): 58 s on 4 vCPUs (Intel Xeon 6975P-C).", "pydefect, finite-size charge corrections, 16 runs: 2 to 3 s each on 4 vCPUs (AMD EPYC), summing to 33 s.", "Its runs, timed or not, include those on the perfect crystal, and the semilocal search for the defect's structures."]}}